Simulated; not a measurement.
{"formula": "HfTi3O8", "space_group": "P-1", "property": "orbital make-up of the electronic states", "method": {"name": "r²SCAN, with Löwdin's projections of the states", "program": "our DFT code", "known_error": "In our tests on 61 crystals, our DFT code and VASP agreed within 0.05 eV on a centre and 1 point on a share nine times in ten, but another choice of orbitals often changes a share by 10 to 60% of itself, and typically moves a centre by 0.1 eV, or by 0.3 for an early metal's d and 0.7 for a metal's p."}, "notes": ["Our DFT code projects the states on free atoms' orbitals, made orthogonal by Löwdin's method, and our own script averages over energy, so counts and shares are approximate.", "A shell's centre is the mean energy of the middle 80% of its filled states, over all its element's atoms, and its marks are the means around their 10% and 90% points. Its count includes its share of the bonds, so a formally empty shell has one too.", "What a shell has below the lowest energy that is counted, as in the 2s bands of N, O and F, is left out, so its count can be short.", "Energies are from the valence-band top, and states are counted down to −12 eV. A shell may have gaps between its marks, so its centre is a mean and needn't be a level. Weight in a distant band can pull a mark far out, and the centre too.", "The shares of the highest filled and the lowest empty state are means over any states that are degenerate with them. Those within 0.3 eV can differ, since a flatter band nearby can outweigh that state.", "The rest of the states lies in shells that aren't named, such as most elements' outer s, or in no orbital, as between the atoms. Most metals' empty p shells aren't projected on, so their neighbours' counts and shares take in part of that weight.", "These states are calculated without spin–orbit coupling, which would split Hf 5d.", "The remaining notes are on the crystal's structure and ground state.", "The gap in r²SCAN is typically 20 to 30% too narrow, by our tests."], "structure": {"cell": {"a": 4.891, "b": 5.16, "c": 9.853, "alpha": 91.16, "beta": 90.99, "gamma": 99.23}, "sites": [["Hf", "2i", 0.2148, 0.2923, 0.228], ["Ti", "2i", 0.2172, 0.2761, 0.7245], ["Ti", "2i", 0.2349, 0.7904, 0.5234], ["Ti", "2i", 0.2372, 0.7901, 0.0265], ["O", "2i", 0.0377, 0.0412, 0.3764], ["O", "2i", 0.0461, 0.0427, 0.8702], ["O", "2i", 0.0598, 0.5562, 0.3781], ["O", "2i", 0.0687, 0.5327, 0.881], ["O", "2i", 0.4231, 0.6312, 0.6524], ["O", "2i", 0.4411, 0.1368, 0.5934], ["O", "2i", 0.4409, 0.6567, 0.1605], ["O", "2i", 0.4441, 0.1448, 0.0863]], "relaxed_in": "r²SCAN", "starting_structure": "an ordered model of a disordered alloy, made by putting other elements into a structure from the Materials Project or the Crystallography Open Database and relaxing it with the learned potential PET-OMat"}, "values": {"filled_shells": {"Hf 5d": {"electrons_per_atom": 1.7, "centre_eV": -3.61, "lower_mark_eV": -5.0, "upper_mark_eV": -1.3}, "Ti 3d": {"electrons_per_atom": 1.9, "centre_eV": -3.31, "lower_mark_eV": -4.9, "upper_mark_eV": -1.3}, "O 2p": {"electrons_per_atom": 4.9, "centre_eV": -2.62, "lower_mark_eV": -4.8, "upper_mark_eV": -0.7}}, "shares_within_0.3_eV_of_the_valence_band_top_percent": {"O 2p": 95, "Ti 3d": 2, "Hf 5d": 1, "the rest": 1}, "shares_within_0.3_eV_of_the_conduction_band_bottom_percent": {"Ti 3d": 89, "O 2p": 8, "Hf 5d": 1, "the rest": 2}, "shares_of_the_highest_filled_state_percent": {"O 2p": 96, "Ti 3d": 2, "the rest": 2}, "shares_of_the_lowest_empty_state_percent": {"Ti 3d": 89, "O 2p": 8, "Hf 5d": 1, "the rest": 2}}, "ground_state": {"method": "r²SCAN", "program": "our DFT code", "energy_above_hull_meV_per_atom": 50, "magnetic_order": "none"}, "run_times": {"this_property": ["Our DFT code, r²SCAN single point with density of states (24 atoms, 75 k-points, 792-point k-mesh for the density of states): 69 s on 16 vCPUs (AMD EPYC)."]}}